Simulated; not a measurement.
{"formula": "Li2CuO2", "space_group": "Immm", "property": "dielectric response", "method": {"name": "r²SCAN finite displacements for the vibrations and the Born charges, by forces and Berry phases, and HSE06 perturbation theory for the electronic permittivity, at 0 K, in its magnetic order", "program": "our DFT code", "known_error": "In our tests of this method on magnetic insulators in which HSE06 gave a value, most of them with a U, the electronic permittivity was typically 5% from the measured one (12 crystals, whose mean errors reached 10%), and the static one typically 7% (15, many measured at room temperature, whose mean errors reached 21%)."}, "notes": ["Perturbation theory here doesn't take r²SCAN with spin, so the electronic permittivity is HSE06's, on the same structure.", "The indices and the reflectance, at normal incidence, hold well below the gap and above the vibrations, and the polarisability is by Clausius and Mossotti's relation. A single permittivity is a mean over directions, and the single index and the reflectance follow from the mean electronic permittivity. The principal indices are listed lowest first, and the birefringence is their spread.", "Tensors have x along a and y in the plane of a and b, and a Born tensor is that of the atom at its site's listed position, with a row for each direction of the field.", "The listed frequencies are harmonic, at Γ and transverse, with each degenerate set given once. Stability away from Γ wasn't calculated.", "The remaining notes are on the crystal's structure and ground state.", "r²SCAN can choose the wrong magnetic order, or give one to a crystal that really has none."], "caution": "Some of these results are doubtful; see the notes after them.", "structure": {"cell": {"a": 2.859, "b": 3.661, "c": 9.255}, "sites": [["Li", "4i", 0, 0, 0.289], ["Cu", "2a", 0, 0, 0], ["O", "4j", 0.5, 0, 0.1435]], "relaxed_in": "r²SCAN", "starting_structure": "a measured one from the Crystallography Open Database"}, "values": {"static_permittivity": 7.04, "electronic_permittivity": 3.48, "ionic_permittivity": 3.55, "refractive_index": 1.87, "principal_refractive_indices": [1.689, 1.867, 2.027], "birefringence": 0.339, "reflectance_below_the_gap": 0.091, "electronic_polarisability_Å3_per_formula_unit": 5.24, "static_permittivity_tensor": [[9.11, 0, 0], [0, 4.57, 0], [0, 0, 7.43]], "electronic_permittivity_tensor": [[4.11, 0, 0], [0, 2.85, 0], [0, 0, 3.49]], "born_charges_e": [{"site": "Li", "mean": 1.06, "tensor": [[0.98, 0, 0], [0, 1.01, 0], [0, 0, 1.2]]}, {"site": "Cu", "mean": 1.46, "tensor": [[2.63, 0, 0], [0, 0.23, 0], [0, 0, 1.53]]}, {"site": "O", "mean": -1.8, "tensor": [[-2.29, 0, 0], [0, -1.13, 0], [0, 0, -1.97]]}], "infrared_active_frequencies_cm-1": [243, 292, 446, 471, 491, 521], "permittivity_that_each_adds": [0.0, 0.12, 0.02, 1.55, 1.3, 0.57], "other_optical_frequencies_cm-1": [322, 361, 393, 442, 584, 631], "highest_polar_longitudinal_frequency_cm-1": 716}, "ground_state": {"method": "r²SCAN", "program": "our DFT code", "energy_above_hull_meV_per_atom": 0, "magnetic_order": "antiferromagnetic"}, "notes_on_the_results": {"notes": ["Of the 3.55 that the ions add to the mean permittivity, 1.55 comes from the vibration at 471 cm⁻¹ (kinetic energy 69% O, 17% Cu and 14% Li), 1.30 from that at 491 cm⁻¹ (53% Li and 45% O) and 0.57 from that at 521 cm⁻¹ (63% Li and 36% O). The lowest vibration that adds 0.1 or more is at 292 cm⁻¹ (73% Li and 25% Cu), and adds 0.12. The polar vibrations' mean frequency, weighted by what each adds and taken over inverse squares, is 472 cm⁻¹.", "The lowest optical vibration's kinetic energy is 42% Cu, 34% O and 24% Li, and the highest one's 95% Li.", "Where the gap without exact exchange is narrow or closed, as it is here, HSE06's electronic permittivity can be far off.", "The structure's symmetry forbids piezoelectricity.", "For comparison, the crystal was relaxed again and calculated wholly in PBEsol, with a U of 7 eV on Cu. Its volume there is 0.4% larger. Its gap on the k-mesh is then 1.47 eV. That gives a mean electronic permittivity of 4.35 and a static one of 8.02, with the lowest vibration at 233 cm⁻¹. That relaxation, and any run in PBEsol with phonons or Berry phases, count in this record's times, but not in its values.", "The remaining notes are on the crystal's structure and ground state.", "An estimate puts this formula's other structure higher. It rests on a stored DFT result in VASP's r²SCAN+rVV10, shifted by a fit to the scale of our DFT code's r²SCAN. Only the shift depends on a structure that a learned potential relaxed.", "Without a U, the gap in r²SCAN of a compound with moments on an open d shell can be several times too narrow."]}, "run_times": {"this_property": ["Our DFT code, r²SCAN finite-difference Γ-point phonons with their ground state (10 atoms, 140 k-points, spin-polarised): 32 s on 16 vCPUs (AMD EPYC).", "Our DFT code, r²SCAN single point with Berry-phase polarisation, 6 runs (10 atoms, 320 k-points, spin-polarised): 13 to 31 s each on 4 vCPUs (AMD EPYC), summing to 2.6 min.", "Our DFT code, r²SCAN single point with Berry-phase polarisation, 3 runs (10 atoms, 320 k-points, spin-polarised): 8 to 14 s each on 16 vCPUs (AMD EPYC), summing to 34 s.", "Our DFT code, HSE06 single point (10 atoms, 40 k-points, spin-polarised): 7 s on 16 vCPUs (AMD EPYC).", "Our DFT code, HSE06 DFPT permittivity and Born charges with their ground state (10 atoms, 40 k-points, further k-points of its own for the field's response, spin-polarised): 41 s on 16 vCPUs (AMD EPYC).", "Our DFT code, PBEsol+U single point, 5 runs (10 atoms, spin-polarised): from 5 s (60 k-points, light settings) to 12 s (378 k-points) on 4 vCPUs (AMD EPYC), summing to 35 s.", "Our DFT code, PBEsol+U search for the lowest filling of the orbitals, 2 runs (10 atoms, 30 k-points, spin-polarised, light settings): 4 to 6 s each on 4 vCPUs (AMD EPYC).", "Our DFT code, PBEsol+U relaxation (10 atoms, 100 k-points, spin-polarised, 6 steps): 14 s on 4 vCPUs (AMD EPYC).", "Our DFT code, PBEsol+U single point with band energies (10 atoms, 378 k-points, bands at 139 k-points, spin-polarised): 8 s on 16 vCPUs (AMD EPYC).", "Our DFT code, PBEsol+U single point with band energies, 2 runs (10 atoms, 378 k-points, spin-polarised): 10 s (bands at 7 k-points) and 13 s (bands at 42 k-points) on 4 vCPUs (AMD EPYC).", "Our DFT code, PBEsol+U DFPT Γ-point phonons, permittivity and Born charges with their ground state (10 atoms, 140 k-points, further k-points of its own for the field's response, spin-polarised): 30 s on 16 vCPUs (AMD EPYC).", "Together these used 57 vCPU-minutes."]}}